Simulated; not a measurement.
{"formula": "TiFeRh2", "space_group": "P4/mmm", "property": "band gap", "method": {"name": "HSE06, without phonons or spin–orbit coupling", "program": "dft", "known_error": "In our tests HSE06 closed several narrow gaps, of up to 0.3 eV, and an optical one of 0.75 eV. A zero can also be false where the real crystal has a lower symmetry."}, "notes": ["The remaining notes are on the crystal's structure and ground state.", "r²SCAN puts the magnetic metals Cr, Fe and Co too low in energy beside many of their compounds, so one that has been made can seem unstable, most of all where that element is among its competing phases.", "r²SCAN can give a metal moments that are too large, or that the real one lacks, and can choose the wrong order."], "values": {"band_gap_eV": 0.0}, "structure": {"cell": {"a": 4.025, "c": 3.4}, "sites": [["Ti", "1a", 0, 0, 0], ["Fe", "1c", 0.5, 0.5, 0], ["Rh", "2e", 0, 0.5, 0.5]], "relaxed_in": "r²SCAN", "starting_structure": "a calculated one from the Alexandria database"}, "ground_state": {"method": "r²SCAN", "program": "dft", "energy_above_hull_meV_per_atom": 46, "band_gap_eV": 0.0, "magnetic_order": "antiferromagnetic"}, "run_times": {"this_property": ["HSE06 single point with band energies (8 atoms, 128 k-points, bands at 6 k-points, spin-polarised): 39 s on 16 vCPUs (AMD EPYC).", "HSE06 single point (8 atoms, 128 k-points, spin-polarised): 24 s on 16 vCPUs (AMD EPYC).", "Together these used 17 vCPU-minutes."]}}